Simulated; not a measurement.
{"formula": "Tm2Mo2C3", "space_group": "C2/m", "property": "surface energy and work function", "of": {"face": "(2 0 -1)", "termination": "half a plane of C, with Tm at 0.40 Å beneath it as cut"}, "method": {"name": "r²SCAN on a slab", "program": "our DFT code", "known_error": "In our r²SCAN tests, work functions were 0.2 eV too low on average and up to 0.7 (37 faces of 16 crystals), and five elements' mean surface energies within 21% of measurement; compounds' are untested."}, "notes": ["The surface stress is rough: in our test on one face of a metal, it went from 0.8 to 1.9 N/m with the mesh and the thickness.", "The cut leaves half of one plane on each side, and a face that ends in a whole plane can have very different values.", "The cut breaks 27.3 Tm–C (2.49 to 2.55 Å), 27.3 Tm–Mo (3.14 to 3.16 Å), 13.7 Tm–Tm (3.50 to 3.69 Å) and 4.6 Mo–C (2.02 Å) bonds per nm², for the two new faces together.", "The slab is bare and stoichiometric. A learned potential (PET-OMat) chose its cut and starting positions, from which r²SCAN relaxed it. A reconstruction may have been missed, and no other thickness was tried.", "The remaining notes are on the crystal's structure and ground state.", "Tm is calculated as trivalent, with its 4f electrons held in the core, so their moment and levels are left out. Its PAW file is pslibrary's, regenerated with an added f projector that was set by agreement with VASP."], "caution": "Some of these results are doubtful; see the notes after them.", "structure": {"cell": {"a": 11.228, "b": 3.349, "c": 5.617, "beta": 108.56}, "sites": [["Tm", "4i", 0.385, 0, 0.6814], ["Mo", "4i", 0.1488, 0, 0.8706], ["C", "2a", 0, 0, 0], ["C", "4i", 0.2708, 0, 0.2456]], "relaxed_in": "r²SCAN", "starting_structure": "a calculated one from the Materials Project", "slab": {"atoms": 42, "thickness_A": 13.7, "surface_cell": {"a": 6.7, "b": 6.77, "gamma": 75.7}}}, "values": {"surface_energy_J_per_m2": 2.28, "work_function_eV": 2.94, "tensile_surface_stress_averaged_over_directions_N_per_m": -1.1, "outer_atoms_move_out_from_slab_middle_A": {"C": -2.26}}, "ground_state": {"method": "r²SCAN", "program": "our DFT code", "energy_above_hull_meV_per_atom": 38, "magnetic_order_without_4f_moments": "none"}, "notes_on_the_results": {"notes": ["Relaxing forms new Mo–C bonds of 2.12 Å in place of severed ones.", "It moves C atoms by up to 2.8 Å, so the values are of a face that has rearranged, and may no longer end as it was cut.", "The remaining notes are on the crystal's structure and ground state.", "The crystal lies 38 meV per atom above another structure of this formula, one from the Materials Project in space group C2/m too but with its atoms arranged differently."]}, "run_times": {"this_property": ["The learned potential PET-OMat, first guess at the structure, which DFT may not use (7 atoms): 10 s on 4 vCPUs (AMD EPYC).", "The learned potential PET-OMat, screening and relaxations of candidate slabs, 3 runs (at most 112 atoms): from 47 s (1 face) to 4.0 min (15 faces) on 16 vCPUs (AMD EPYC), summing to 5.5 min.", "Our DFT code, r²SCAN relaxation in a fixed cell, 4 runs (cell with vacuum): from 30 s (21 atoms, 121 k-points, 6 steps) to 77 s (42 atoms, 36 k-points, 6 steps) on 16 vCPUs, summing to 3.7 min.", "Our DFT code, r²SCAN single point, 8 runs: from 21 s (7 atoms, 2,210 k-points) to 82 s (42 atoms, 72 k-points, cell with vacuum) on 16 vCPUs, summing to 5.4 min.", "Together these used 3.9 vCPU-hours.", "These runs were for 4 cuts of its faces together."]}}